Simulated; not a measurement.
{"formula": "Ca2Ni3PtSn4", "space_group": "P-4m2", "property": "orbital make-up of the electronic states", "method": {"name": "r²SCAN, with Löwdin's projections of the states", "program": "our DFT code", "known_error": "In our tests on 61 crystals, our DFT code and VASP agreed within 0.05 eV on a centre and 1 point on a share nine times in ten, but another choice of orbitals often changes a share by 10 to 60% of itself, and typically moves a centre by 0.1 eV, or by 0.3 for an early metal's d and 0.7 for a metal's p."}, "notes": ["Our DFT code projects the states on free atoms' orbitals, made orthogonal by Löwdin's method, and our own script averages over energy, so counts and shares are approximate.", "A shell's centre is the mean energy of the middle 80% of its filled states, over all its element's atoms, and its marks are the means around their 10% and 90% points. Its count includes its share of the bonds, so a formally empty shell has one too.", "Energies are from the Fermi level, and states are counted down to −12 eV, or −17 for Sn 5s and Sn 5p. A shell may have gaps between its marks, so its centre is a mean and needn't be a level. Weight in a distant band can pull a mark far out, and the centre too.", "Densities of states are of both spins, and are converged to about 5%, except beside narrow peaks and in dips. Those at the Fermi level are averaged over about 0.1 eV, so beside a steep edge they take in its tail.", "The rest of the states lies in shells that aren't named, such as most elements' outer s, or in no orbital, as between the atoms. Most metals' empty p shells aren't projected on, so their neighbours' counts and shares take in part of that weight.", "The empty d shell of Ca is projected on for the shares, and not for the counts.", "The d shell of Ca is wide enough to take in part of the neighbours' states, so its weight at the Fermi level can be too high.", "These states are calculated without spin–orbit coupling, which would split Pt 5d and Sn 5p."], "values": {"filled_shells": {"Ni 3d": {"electrons_per_atom": 9.0, "centre_eV": -1.74, "lower_mark_eV": -2.8, "upper_mark_eV": -0.8}, "Pt 5d": {"electrons_per_atom": 9.1, "centre_eV": -3.58, "lower_mark_eV": -4.9, "upper_mark_eV": -1.8}, "Sn 5s": {"electrons_per_atom": 1.5, "centre_eV": -7.77, "lower_mark_eV": -9.9, "upper_mark_eV": -3.0}, "Sn 5p": {"electrons_per_atom": 3.1, "centre_eV": -3.11, "lower_mark_eV": -6.1, "upper_mark_eV": -0.6}}, "states_at_the_fermi_level_per_eV_per_atom": 0.49, "mean_states_per_eV_per_atom_in_ranges_from_the_fermi_level": {"−1.5 to 0 eV": 0.86, "−0.3 to 0 eV": 0.6, "0 to 0.3 eV": 0.45, "0 to 1.5 eV": 0.4}, "shares_at_the_fermi_level_percent": {"Sn 5p": 34, "Ni 3d": 33, "Ca 3d": 14, "Pt 5d": 8, "Sn 5s": 3, "the rest": 9}, "states_at_the_fermi_level_per_eV_per_atom_of_its_element": {"Ca 3d": 0.34, "Ni 3d": 0.53, "Pt 5d": 0.37, "Sn 5s": 0.037, "Sn 5p": 0.41}}, "structure": {"cell": {"a": 4.405, "c": 10.44}, "sites": [["Ca", "2g", 0, 0.5, 0.2458], ["Ni", "1a", 0, 0, 0], ["Ni", "2g", 0, 0.5, 0.6264], ["Pt", "1b", 0.5, 0.5, 0], ["Sn", "1c", 0.5, 0.5, 0.5], ["Sn", "1d", 0, 0, 0.5], ["Sn", "2g", 0, 0.5, 0.8648]], "relaxed_in": "r²SCAN", "starting_structure": "a calculated one from the Alexandria database"}, "ground_state": {"method": "r²SCAN", "program": "our DFT code", "energy_above_hull_meV_per_atom": 69, "magnetic_order": "none"}, "notes_on_the_results": {"notes": ["Within 1.5 eV of the Fermi level the density of states, per eV and atom and averaged over about 0.1 eV, is highest (2.22) at the lower end of that range. Within 1.5 eV of the Fermi level it is lowest (0.32) at +1.40 eV."]}, "run_times": {"this_property": ["Our DFT code, r²SCAN single point with density of states, 2 runs (10 atoms, 256 k-points, 1,575-point k-mesh for the density of states): 39 to 43 s each on 16 vCPUs (AMD EPYC).", "Of these, the runs added for the analysis of the shells (methods run: r²SCAN) used 11 vCPU-minutes.", "Of these, the runs added for the analysis of the Fermi level (methods run: r²SCAN) used 10 vCPU-minutes.", "A calculation may also rest on runs that weren't added for it."]}}